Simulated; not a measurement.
{"formula": "SmDy2ErN4", "space_group": "P2/m", "property": "effective masses", "method": {"name": "r²SCAN without spin–orbit coupling or phonons, as the bare bands' conductivity masses, averaged over each edge's carriers at 300 K", "program": "Our DFT code and BoltzTraP2 26.3.1"}, "notes": ["A carrier's mass is the harmonic mean over directions.", "The distance to the next band is the least at one k-point, among the states within 0.1 eV of the edge.", "Real 4f levels, which are left out, can lie within the gap, and then take the place of a band edge.", "Coordinates of k are in the reciprocal axes of the conventional cell.", "The remaining notes are on the crystal's structure and ground state.", "Sm, Dy and Er are calculated as trivalent, with their 4f electrons held in the core, so those moments and levels are left out. Their PAW files are pslibrary's, regenerated with an added f projector that was set by agreement with VASP.", "Sm's empty 4f level may really lie below the conduction band, and narrow the gap."], "caution": "Some of these results are doubtful; see the notes after them.", "values": {"electron_mass_mₑ": 0.18, "electron_masses_by_direction_mₑ": {"along b": 0.17, "across that direction": 0.18}, "electron_density_of_states_mass_mₑ": 0.49, "effective_density_of_conduction_states_at_300_K_per_cm3": 8.5e+18, "conduction_bottom_at": "zone-boundary point k = (0.5, 0.5, −0.5)", "distance_to_the_next_conduction_band_eV": 0.01, "hole_mass_mₑ": 0.48, "hole_masses_by_direction_mₑ": {"along b": 0.45, "along [101]": 0.47, "along [10−1]": 0.53}, "hole_density_of_states_mass_mₑ": 0.99, "effective_density_of_valence_states_at_300_K_per_cm3": 2.5e+19, "valence_top_at": "Γ", "distance_to_the_next_valence_band_eV": 0.0}, "structure": {"cell": {"a": 6.018, "b": 3.474, "c": 6.019, "beta": 109.47}, "sites": [["Sm", "1a", 0, 0, 0], ["Dy", "1e", 0.5, 0.5, 0], ["Dy", "1g", 0.5, 0, 0.5], ["Er", "1f", 0, 0.5, 0.5], ["N", "2m", 0.2505, 0, 0.7457], ["N", "2n", 0.2539, 0.5, 0.2559]], "relaxed_in": "r²SCAN", "starting_structure": "a calculated one from the Alexandria database"}, "ground_state": {"method": "r²SCAN", "program": "our DFT code", "energy_above_hull_meV_per_atom": 17, "magnetic_order_without_4f_moments": "none"}, "notes_on_the_results": {"notes": ["The conduction band comes within 0.02 eV of its bottom at Γ too.", "The gap of these bands, 0.31 eV, is well under HSE06's, 0.79, so a light band's mass is probably too light.", "The remaining notes are on the crystal's structure and ground state.", "In r²SCAN, a gap as narrow as this crystal's is often half the real one, or less."], "on_the_method": {"known_error": "These bands' gap is far from HSE06's, which our tests don't cover, and a light band's mass can then be off by a factor of two or more."}}, "run_times": {"this_property": ["Our DFT code, r²SCAN single point with band energies (8 atoms, 225 k-points, bands at 126 k-points): 27 s on 4 vCPUs (Intel Xeon).", "Our DFT code, r²SCAN single point with band energies, 4 runs (8 atoms, 225 k-points): from 8 s (bands at 259 k-points) to 11 s (bands at 279 k-points) on 16 vCPUs (Intel Xeon), summing to 38 s.", "BoltzTraP2, band interpolation and Boltzmann transport (8 atoms, 7 bands, 632 irreducible k-points): 9 s on 4 vCPUs (AMD EPYC).", "Together these used 13 vCPU-minutes."]}}